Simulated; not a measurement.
{"formula": "RbAu(N3)4", "space_group": "C2/c", "property": "electric field gradients and quadrupole couplings", "method": {"name": "r²SCAN", "program": "dft", "known_error": "These runs use's own PAW data, which differ from the ground state's."}, "notes": ["The gradients are for atoms at rest. Vzz is the tensor's principal value of largest size. A coupling is the size of eQVzz/h, for the isotope's tabulated quadrupole moment Q (Stone, IAEA, INDC(NDS)-0833, 2021). A site's number counts its element's sites in the structure's order.", "Spin–orbit coupling is left out, which can move the gradients at and beside Au. In our tests it moved some heavy elements' by next to nothing, and Bi's in Bi₂Se₃ by over half.", "The remaining notes are on the crystal's structure and ground state.", "r²SCAN makes azides too stable beside N₂. So an azide can seem stable though the real one would release energy by giving off N₂.", "The gap in r²SCAN is typically 20 to 30% too narrow, by our tests."], "caution": "Some of these results are doubtful; see the notes after them.", "structure": {"cell": {"a": 10.634, "b": 10.64, "c": 7.992, "beta": 90.81}, "sites": [["Rb", "4e", 0, 0.0803, 0.25], ["Au", "4e", 0, 0.4909, 0.25], ["N", "8f", 0.0954, 0.1813, 0.9171], ["N", "8f", 0.1095, 0.2809, 0.8664], ["N", "8f", 0.1203, 0.3471, 0.3164], ["N", "8f", 0.137, 0.3834, 0.8132], ["N", "8f", 0.1895, 0.1013, 0.5472], ["N", "8f", 0.217, 0.3771, 0.3865]], "relaxed_in": "r²SCAN", "starting_structure": "a calculated one from the Materials Project"}, "values": {"sites": {"Rb": {"Vzz_1e21_V_per_m2": 1.88, "asymmetry": 0.12, "isotope": "87Rb", "quadrupole_coupling_size_MHz": 6.07, "highest_NQR_line_MHz": 3.04}, "Au": {"Vzz_1e21_V_per_m2": 18.6, "asymmetry": 0.06, "Vzz_axis": "at 88° to its shortest bond (to N)", "isotope": "197Au", "quadrupole_coupling_size_MHz": 246, "highest_NQR_line_MHz": 123}, "N1": {"Vzz_1e21_V_per_m2": 3.75, "asymmetry": 0.93, "isotope": "14N", "quadrupole_coupling_size_MHz": 1.85, "highest_NQR_line_MHz": 1.82}, "N2": {"Vzz_1e21_V_per_m2": -1.44, "asymmetry": 0.48, "isotope": "14N", "quadrupole_coupling_size_MHz": 0.713, "highest_NQR_line_MHz": 0.621}, "N3": {"Vzz_1e21_V_per_m2": 6.62, "asymmetry": 0.7, "isotope": "14N", "quadrupole_coupling_size_MHz": 3.27, "highest_NQR_line_MHz": 3.03}, "N4": {"Vzz_1e21_V_per_m2": 6.62, "asymmetry": 0.78, "isotope": "14N", "quadrupole_coupling_size_MHz": 3.27, "highest_NQR_line_MHz": 3.09}, "N5": {"Vzz_1e21_V_per_m2": 3.78, "asymmetry": 0.86, "isotope": "14N", "quadrupole_coupling_size_MHz": 1.87, "highest_NQR_line_MHz": 1.8}, "N6": {"Vzz_1e21_V_per_m2": -1.45, "asymmetry": 0.34, "isotope": "14N", "quadrupole_coupling_size_MHz": 0.717, "highest_NQR_line_MHz": 0.6}}}, "ground_state": {"method": "r²SCAN", "program": "dft", "energy_above_hull_meV_per_atom": 565, "magnetic_order": "none"}, "notes_on_the_results": {"notes": ["By Löwdin's projections in the DFT code, Au's d orbitals hold 9.12 electrons, and dxy + dx²−y² − (dxz + dyz)/2 − dz² is −0.59, with z along the axis of Vzz. These counts move charge from anions to cations, so they compare only between sites with like neighbours, and to about 0.03 electron. A positive imbalance makes Vzz more positive, but uneven p orbitals, which aren't counted, often outweigh it.", "The gradient at Au is less sure than the known error says. Those of linear gold(I) were 11 to 38% too small, and those of square-planar gold(III) up to 1.9 mm/s off, most of all where the measured one is near zero.", "Where the asymmetry is near 1, Vzz's sign and axis say little."]}, "run_times": {"this_property": ["r²SCAN single point with electric field gradients (28 atoms, 96 k-points): 71 s on 4 vCPUs (Intel Xeon).", "r²SCAN single point (28 atoms, 96 k-points): 16 s on 16 vCPUs (AMD EPYC).", "Together these used 9.0 vCPU-minutes."]}}